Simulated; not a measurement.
{"formula": "LaYCu2O2Se2", "space_group": "P4mm", "property": "electric field gradients and quadrupole couplings", "method": {"name": "r²SCAN", "program": "dft", "known_error": "In our tests on 74 crystals, 83 quadrupole couplings of various elements lay typically 10% from the measured ones, and within 25% four times in five, though small ones can be far off."}, "notes": ["The gradients are for atoms at rest. Vzz is the tensor's principal value of largest size. A coupling is the size of eQVzz/h, for the isotope's tabulated quadrupole moment Q (Stone, IAEA, INDC(NDS)-0833, 2021). A site's number counts its element's sites in the structure's order.", "The remaining notes are on the crystal's structure and ground state.", "r²SCAN binds monovalent Cu in oxides too weakly against divalent Cu and the metal, by about 0.1 eV for each Cu atom in our test against measurement. So it makes Cu₂O unstable against CuO and Cu, though the real one is stable.", "r²SCAN puts Cu's and Ag's filled d levels too high, so such a compound's gap is typically 0.6 to 1.1 eV too narrow, and can close."], "values": {"sites": {"La": {"Vzz_1e21_V_per_m2": 4.43, "asymmetry": 0.0, "isotope": "139La", "quadrupole_coupling_size_MHz": 22.1, "highest_NQR_line_MHz": 4.73}, "Y": {"Vzz_1e21_V_per_m2": 9.44, "asymmetry": 0.0}, "Cu": {"Vzz_1e21_V_per_m2": 0.76, "asymmetry": 0.39, "Vzz_axis": "at right angles to c", "isotope": "63Cu", "quadrupole_coupling_size_MHz": 4.07, "highest_NQR_line_MHz": 2.08}, "O": {"Vzz_1e21_V_per_m2": -1.36, "asymmetry": 0.03, "isotope": "17O", "quadrupole_coupling_size_MHz": 0.844, "highest_NQR_line_MHz": 0.253}, "Se1": {"Vzz_1e21_V_per_m2": -1.31, "asymmetry": 0.0}, "Se2": {"Vzz_1e21_V_per_m2": 2.71, "asymmetry": 0.0}}}, "structure": {"cell": {"a": 3.966, "c": 8.777}, "sites": [["La", "1a", 0, 0, 0], ["Y", "1b", 0.5, 0.5, 0.2681], ["Cu", "2c", 0.5, 0, 0.6329], ["O", "2c", 0.5, 0, 0.1476], ["Se", "1a", 0, 0, 0.461], ["Se", "1b", 0.5, 0.5, 0.8084]], "relaxed_in": "r²SCAN", "starting_structure": "a calculated one from the Open Quantum Materials Database"}, "ground_state": {"method": "r²SCAN", "program": "dft", "energy_above_hull_meV_per_atom": 19, "magnetic_order": "none"}, "notes_on_the_results": {"notes": ["By Löwdin's projections, Cu's d orbitals hold 9.85 electrons, and dxy + dx²−y² − (dxz + dyz)/2 − dz² is 0.00, with z along the axis of Vzz. These counts move charge from anions to cations, so they compare only between sites with like neighbours, and to about 0.03 electron. A positive imbalance makes Vzz more positive, but uneven p orbitals, which aren't counted, often outweigh it."]}, "run_times": {"this_property": ["r²SCAN single point with electric field gradients (8 atoms, 294 k-points): 14 s on 4 vCPUs (AMD EPYC).", "r²SCAN single point (8 atoms, 294 k-points): 21 s on 4 vCPUs (AMD EPYC).", "Together these used 2.3 vCPU-minutes."]}}